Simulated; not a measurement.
{"formula": "SiC", "crystal": "3C-SiC", "space_group": "F-43m", "property": "how much a point defect lowers the lattice thermal conductivity", "of": {"defect": "Ga on Si's site", "site": "4a (0, 0, 0)", "charge": -1, "unpaired_electrons": 0, "guest's_distance_from_that_site_in_r²SCAN_Å": 0.0, "masses_amu": {"Ga": 69.7, "Si": 28.1}, "1e20_per_cm3_as_percent_of_the_atoms": 0.1}, "series": ["Defects on Si's site in 3C-SiC, at a charge of −1, as scatterers of heat", "Ga on Si's site in 3C-SiC, at each charge, as a scatterer of heat", "Ga on Si's site in different crystals, at a charge of −1, as a scatterer of heat"], "method": {"programs": "VASP 6.6.1 for the forces, phono3py 4.13 for three-phonon scattering and the Boltzmann equation, FourPhonon 1.3 for four-phonon scattering, and our own scripts for the sum over the three lowest branches, isotope scattering (by Tamura's formula), relaxations, force constants and T-matrix", "steps": ["The defect's spin and starting structure were taken from a separate search of ours in VASP, among several structures.", "It was relaxed in r²SCAN in supercells of 64 and 216 sites, and from r²SCAN's structure in HSE06 and in PBEsol in 64, each at that method's own lattice constants, in a uniform background charge. Since one k-point can distort a defect in the small supercell, r²SCAN relaxed it there with 4 symmetric ones, and the force that one alone then leaves was taken out of the other two methods' relaxations. Its distances and stretching constants are given for the large supercell in r²SCAN, and for the small one in the other two.", "In each of those, force constants were calculated for the guest and its first neighbours, and for any far-moved or spin-bearing atoms and their neighbours, by moves of ±0.02 Å, with symmetry used for equivalent atoms. In r²SCAN's small supercell that was done for the nearest 17 atoms, out to about the second neighbours, and every method takes the outer ones' part from there. HSE06 and PBEsol take the change from the small supercell to the large one from r²SCAN. Further out, to about 8 Å, the change in the force constants comes from the defect's strain and the pure crystal's third-order constants.", "Each phonon's rate of scattering is the T-matrix's, which holds to all orders for one defect in an endless crystal (after Mingo and others, 2010). It's averaged over the defect's orientations, multiplied by the concentration, and added to the phonon's other rates. A rate that is given for a frequency is a weighted mean over the phonons within about 12% of it, each scaled to it as the fourth power (or within about 20% and as the square, for the pure crystal's). So near a sharp resonance it can be far from the rate at that very frequency. Mass and bonds interfere, so their separate parts don't add up to the whole. A resonance here is a frequency at which one scattering channel's phase shift rises through an odd multiple of π/2, where that channel scatters as strongly as it can. It may be sharp or very broad, and is counted only if the shift goes on by at least 0.1π before it falls back. The shifts are found with the crystal's spectrum smoothed over about 0.2% of its highest frequency, so a resonance that needs a sharper feature of that spectrum, such as a flat band's edge, isn't counted. In 200 tests on coarser grids of frequencies and wavevectors, 96% gave the same result within 3%. In the others the lowest resonance moved by up to 60%, or was found on only one grid.", "The pure crystal was relaxed in each method, at 0 K and with no thermal expansion. HSE06's was relaxed in r²SCAN with the hybrid's change in the forces and stress added, as found in a supercell of 64 atoms.", "Its harmonic force constants come from moving each atom by ±0.02 Å, in r²SCAN in a supercell of 216 atoms. HSE06's and PBEsol's are those, plus the method's own difference from r²SCAN in 64 atoms. Each supercell has one k-point, away from Γ, and a cutoff of 420 eV. The dipoles' long-range part has VASP's Born charges in PBEsol, and the electronic permittivity in r²SCAN from our DFT code. It's multiplied by 1.02 in HSE06 and 0.92 in PBEsol, as fitted to their distant force constants.", "Its third- and fourth-order constants were fitted to the forces in small, randomly shaken supercells, in r²SCAN and in PBEsol. HSE06 has no fit of its own. It takes r²SCAN's, with the third order multiplied by 1.02, the ratio of the two methods' cubic forces in one shaken supercell.", "The conductivity is the lattice's alone, with three-phonon, four-phonon and natural isotope scattering, and is a mean over directions unless one is named. Relaxation times were summed over a mesh of 29,791 wavevectors, except in the three lowest branches, which our own script summed over 6,000 distinct ones that crowd towards Γ. There the three- and four-phonon rates are interpolated, with the three-phonon ones near Γ calculated on meshes two and four times as fine. For longer waves than were calculated, both are taken to fall as the square of the frequency. What the full solution of the Boltzmann equation adds to the relaxation times' result was taken from a mesh of 9,261 wavevectors, and the tunnelling between branches was added."], "known_error": "This method missed our pass mark against measurements at 300 K. For 11 impurities that give few free carriers, r²SCAN's added thermal resistivity is typically off by a factor of 1.6, either way, where the mark was 1.5. The worst three are off by 2.5 to 3, and the conductivity itself typically by 22%. Of 21 pairs of their samples that differ clearly, 15 are in the right order. A twelfth impurity gave no result. It's much worse for dopants that give free carriers. For five in Si, 3C-SiC and GaN, the measured added resistivity is typically four times r²SCAN's, and can be far more, probably because the carriers' own scattering is left out. So these values aren't those of a crystal with that many free carriers. The change in the force constants is cut off beyond the nearest atoms, in every method alike. Against r²SCAN's own forces for a frozen sound wave, on ten dopants, that put the bonds' part of the scattering off by about 10% in the middle of the acoustic band, and by a typical factor of 1.5 (2.7 at worst) at the lowest frequencies tested, either way. Against published calculations of 12 defects, r²SCAN's added resistivity is within 40% for nine. For three shallow dopants it's about two to four times smaller than theirs, which we haven't explained."}, "results": {"r²SCAN": {"mean_conductivity_at_300_K_without_free_carriers_W_per_m_K": {"pure": 477, "1e17 per cm³": 475, "1e18 per cm³": 462, "1e19 per cm³": 388, "1e20 per cm³": 230, "1e21 per cm³": 95.2}, "defects_per_cm3_that_lower_it_by": {"a tenth": 4e+18, "half": 8.9e+19}, "with_1e20_defects_per_cm3": {"fall_at_300_K_percent": 52, "added_thermal_resistivity_at_300_K_m_K_per_kW": 2.2, "conductivity_at_300_K_with_part_of_the_scattering_W_per_m_K": {"the change of mass alone": 251, "the change of the bonds alone": 388}, "other_conductivities_W_per_m_K": {"at 200 K": {"pure": 921, "with_defects": 349}, "at 400 K": {"pure": 317, "with_defects": 176}, "at 600 K": {"pure": 190, "with_defects": 123}, "with boundaries that limit free paths to 20 nm, at 300 K": {"pure": 37.9, "with_defects": 30.8}, "with boundaries that limit free paths to 100 nm, at 300 K": {"pure": 115, "with_defects": 69.0}, "with boundaries that limit free paths to 1000 nm, at 300 K": {"pure": 282, "with_defects": 120}}, "below_which_half_of_the_heat_is_carried_by_relaxation_times_at_300_K": {"frequency_THz": {"pure": 5.7}, "free_path_nm": {"pure": 470}}, "mean_scattering_rates_of_phonons_at_300_K_per_ns": {"2 THz": {"by_the_defects": 0.2, "by_their_mass_alone": 0.16, "by_their_bonds_alone": 0.0091, "in_the_pure_crystal": 1.9}, "3 THz": {"by_the_defects": 1.6, "by_their_mass_alone": 1.0, "by_their_bonds_alone": 0.047, "in_the_pure_crystal": 9.2}, "4 THz": {"by_the_defects": 9.9, "by_their_mass_alone": 4.7, "by_their_bonds_alone": 0.19, "in_the_pure_crystal": 8.1}, "6 THz": {"by_the_defects": 310, "by_their_mass_alone": 82, "by_their_bonds_alone": 2.4, "in_the_pure_crystal": 25}, "8 THz": {"by_the_defects": 86, "by_their_mass_alone": 120, "by_their_bonds_alone": 26, "in_the_pure_crystal": 28}, "12 THz": {"by_the_defects": 63, "by_their_mass_alone": 49, "by_their_bonds_alone": 29, "in_the_pure_crystal": 100}}}, "lowest_resonance": {"frequency_THz": 6.1}, "the_guest's_neighbours": [{"to": "4 C", "distance_Å": 2.0, "stretching_constant_eV_per_Å2": 8.2}], "Si's_neighbours_in_the_pure_crystal": [{"to": "4 C", "distance_Å": 1.89, "stretching_constant_eV_per_Å2": 10.0}], "principal_stiffnesses_against_moving_that_atom_alone_eV_per_Å2": {"Ga": [18.8, 18.8, 18.8], "Si in the pure crystal": [26.3, 26.3, 26.3]}}, "HSE06": {"mean_conductivity_at_300_K_without_free_carriers_W_per_m_K": {"pure": 517, "1e17 per cm³": 515, "1e18 per cm³": 499, "1e19 per cm³": 415, "1e20 per cm³": 240, "1e21 per cm³": 97.3}, "defects_per_cm3_that_lower_it_by": {"a tenth": 3.6e+18, "half": 7.9e+19}, "with_1e20_defects_per_cm3": {"fall_at_300_K_percent": 54, "added_thermal_resistivity_at_300_K_m_K_per_kW": 2.2, "conductivity_at_300_K_with_part_of_the_scattering_W_per_m_K": {"the change of mass alone": 264, "the change of the bonds alone": 417}, "other_conductivities_W_per_m_K": {"at 200 K": {"pure": 986, "with_defects": 359}, "at 400 K": {"pure": 344, "with_defects": 185}, "at 600 K": {"pure": 207, "with_defects": 130}, "with boundaries that limit free paths to 20 nm, at 300 K": {"pure": 39.1, "with_defects": 31.7}, "with boundaries that limit free paths to 100 nm, at 300 K": {"pure": 121, "with_defects": 71.7}, "with boundaries that limit free paths to 1000 nm, at 300 K": {"pure": 305, "with_defects": 126}}, "below_which_half_of_the_heat_is_carried_by_relaxation_times_at_300_K": {"frequency_THz": {"pure": 5.8}, "free_path_nm": {"pure": 510}}, "mean_scattering_rates_of_phonons_at_300_K_per_ns": {"2 THz": {"by_the_defects": 0.2, "by_their_mass_alone": 0.16, "by_their_bonds_alone": 0.0096, "in_the_pure_crystal": 1.9}, "3 THz": {"by_the_defects": 1.6, "by_their_mass_alone": 1.0, "by_their_bonds_alone": 0.049, "in_the_pure_crystal": 8.5}, "4 THz": {"by_the_defects": 9.9, "by_their_mass_alone": 4.7, "by_their_bonds_alone": 0.19, "in_the_pure_crystal": 7.4}, "6 THz": {"by_the_defects": 300, "by_their_mass_alone": 81, "by_their_bonds_alone": 2.5, "in_the_pure_crystal": 22}, "8 THz": {"by_the_defects": 87, "by_their_mass_alone": 120, "by_their_bonds_alone": 25, "in_the_pure_crystal": 28}, "12 THz": {"by_the_defects": 64, "by_their_mass_alone": 49, "by_their_bonds_alone": 29, "in_the_pure_crystal": 91}}}, "lowest_resonance": {"frequency_THz": 6.2}, "the_guest's_neighbours": [{"to": "4 C", "distance_Å": 1.99, "stretching_constant_eV_per_Å2": 8.6}], "Si's_neighbours_in_the_pure_crystal": [{"to": "4 C", "distance_Å": 1.88, "stretching_constant_eV_per_Å2": 10.5}], "principal_stiffnesses_against_moving_that_atom_alone_eV_per_Å2": {"Ga": [19.2, 19.2, 19.2], "Si in the pure crystal": [27.0, 27.0, 27.0]}}, "PBEsol": {"mean_conductivity_at_300_K_without_free_carriers_W_per_m_K": {"pure": 463, "1e17 per cm³": 461, "1e18 per cm³": 447, "1e19 per cm³": 373, "1e20 per cm³": 217, "1e21 per cm³": 88.2}, "defects_per_cm3_that_lower_it_by": {"a tenth": 3.7e+18, "half": 8.1e+19}, "with_1e20_defects_per_cm3": {"fall_at_300_K_percent": 53, "added_thermal_resistivity_at_300_K_m_K_per_kW": 2.5, "conductivity_at_300_K_with_part_of_the_scattering_W_per_m_K": {"the change of mass alone": 240, "the change of the bonds alone": 379}, "other_conductivities_W_per_m_K": {"at 200 K": {"pure": 892, "with_defects": 328}, "at 400 K": {"pure": 306, "with_defects": 165}, "at 600 K": {"pure": 182, "with_defects": 115}, "with boundaries that limit free paths to 20 nm, at 300 K": {"pure": 37.5, "with_defects": 30.4}, "with boundaries that limit free paths to 100 nm, at 300 K": {"pure": 113, "with_defects": 68.0}, "with boundaries that limit free paths to 1000 nm, at 300 K": {"pure": 279, "with_defects": 118}}, "below_which_half_of_the_heat_is_carried_by_relaxation_times_at_300_K": {"frequency_THz": {"pure": 5.5}, "free_path_nm": {"pure": 510}}, "mean_scattering_rates_of_phonons_at_300_K_per_ns": {"2 THz": {"by_the_defects": 0.24, "by_their_mass_alone": 0.19, "by_their_bonds_alone": 0.01, "in_the_pure_crystal": 2.6}, "3 THz": {"by_the_defects": 1.9, "by_their_mass_alone": 1.2, "by_their_bonds_alone": 0.053, "in_the_pure_crystal": 8.7}, "4 THz": {"by_the_defects": 14, "by_their_mass_alone": 6.0, "by_their_bonds_alone": 0.23, "in_the_pure_crystal": 7.2}, "6 THz": {"by_the_defects": 280, "by_their_mass_alone": 110, "by_their_bonds_alone": 3.3, "in_the_pure_crystal": 25}, "8 THz": {"by_the_defects": 80, "by_their_mass_alone": 95, "by_their_bonds_alone": 29, "in_the_pure_crystal": 32}, "12 THz": {"by_the_defects": 67, "by_their_mass_alone": 48, "by_their_bonds_alone": 25, "in_the_pure_crystal": 100}}}, "lowest_resonance": {"frequency_THz": 5.8}, "the_guest's_neighbours": [{"to": "4 C", "distance_Å": 1.99, "stretching_constant_eV_per_Å2": 8.2}], "Si's_neighbours_in_the_pure_crystal": [{"to": "4 C", "distance_Å": 1.89, "stretching_constant_eV_per_Å2": 10.1}], "principal_stiffnesses_against_moving_that_atom_alone_eV_per_Å2": {"Ga": [17.9, 17.9, 17.9], "Si in the pure crystal": [25.2, 25.2, 25.2]}}}, "agreement": "At 300 K, 1e20 of these defects per cm³ lower the mean conductivity by 52% in r²SCAN, 54% in HSE06 and 53% in PBEsol. So the methods agree closely on the added resistivity, whose largest value is 1.10 times the smallest. Beside that of the Si that it replaces, the guest's mean stiffness is 28% lower in r²SCAN, 29% lower in HSE06 and 29% lower in PBEsol. In every method the change of mass alone scatters more than that of the bonds. The lowest resonance is at 6.1 THz in r²SCAN, 6.2 THz in HSE06 and 5.8 THz in PBEsol.", "structure": {"host": {"cell_in_Å": {"r²SCAN": {"a": 4.354}, "HSE06": {"a": 4.344}, "PBEsol": {"a": 4.358}}, "sites_in_r²SCAN": [["Si", "4a", 0.0, 0.0, 0.0], ["C", "4c", 0.25, 0.25, 0.25]], "starting_structure": "a measured one from the Crystallography Open Database"}, "the_guest's_place_in_r²SCAN_as_fractions_of_the_cell": [0.0, 0.0, 0.0], "nearby_atoms_in_r²SCAN_in_Å_from_the_guest_with_x_along_a_and_y_in_the_plane_of_a_and_b": [["Ga", 0.0, 0.0, 0.0], ["C", 1.15, 1.15, 1.15], ["C", -1.15, -1.15, 1.15], ["C", -1.15, 1.15, -1.15], ["C", 1.15, -1.15, -1.15], ["Si", 2.18, 2.18, 0.02], ["Si", -2.18, -2.18, 0.02], ["Si", -2.18, 0.02, -2.18], ["Si", -0.02, 2.18, -2.18], ["Si", 2.18, 0.02, 2.18], ["Si", -0.02, -2.18, 2.18], ["Si", 2.18, -2.18, -0.02], ["Si", 0.02, -2.18, -2.18], ["Si", 2.18, -0.02, -2.18], ["Si", -2.18, 2.18, -0.02], ["Si", -2.18, -0.02, 2.18], ["Si", 0.02, 2.18, 2.18]]}, "notes": {"on all the methods": ["These values are for this defect alone, spread at random, with no clusters or precipitates. The higher concentrations may be far more than the crystal can dissolve.", "A charged defect comes with free carriers or with other defects that balance its charge, and their own scattering is left out, as is any heat that carriers conduct. For a shallow dopant, the free carriers can scatter more than the dopant does.", "The charge's pull on the ions is included only within the supercell. In 16 tests in r²SCAN, carrying it on to 11 Å by Coulomb's law typically raised the added resistivity by about 10% (from −4 to +21%), so it's probably a little low here, unless other charges screen that pull. The rates at the lowest frequencies typically rose by half, and at most nearly threefold, while some others fell. In 56 more tests it moved the lowest resonance by over 10% in about a tenth, and at most by a factor of two.", "Spin–orbit coupling is left out.", "In r²SCAN, the added resistivity at 1e20 per cm³ changes by 4.7% without the finest mesh of wavevectors, by relaxation times, and by 0.55% if the second neighbours' own force constants come from the strain alone.", "The pure crystal's own force constants and scattering rates were calculated once beforehand, in 93 core-hours, which the runs below leave out.", "VASP prints its BRMIX warning once in a charged cell's first, rough run, since that starts from neutral atoms' density. That one is harmless."]}, "run_times": ["r²SCAN relaxation in VASP, 2 runs (64 to 216 atoms): 221 to 869 s each on 32 vCPUs (AMD EPYC, Intel Xeon).", "r²SCAN relaxation in VASP (64 atoms): 141 s on 16 vCPUs (AMD EPYC).", "r²SCAN force constants in VASP (64 atoms): 297 s on 16 vCPUs (AMD EPYC).", "the change in the force constants, and the supercell's stability, 4 runs: 1 to 2 s each on 4 vCPUs (AMD EPYC, Intel Xeon).", "r²SCAN force constants in VASP, 2 runs (216 atoms): 782 to 879 s each on 32 vCPUs (AMD EPYC, Intel Xeon).", "the T-matrix, and the Boltzmann equation in phono3py, 3 runs: 366 to 403 s each on 16 vCPUs (AMD EPYC, Intel Xeon).", "the scattering's phase shifts, for any resonances, 3 runs: 67 to 87 s each on 16 vCPUs (AMD EPYC, Intel Xeon).", "HSE06 relaxation in VASP (64 atoms): 212 s on 16 vCPUs (AMD EPYC).", "HSE06 force constants in VASP (64 atoms): 596 s on 16 vCPUs (AMD EPYC).", "PBEsol relaxation in VASP (64 atoms): 51 s on 16 vCPUs (AMD EPYC).", "PBEsol force constants in VASP (64 atoms): 185 s on 16 vCPUs (AMD EPYC)."]}